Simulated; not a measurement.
{"formula": "SF6", "space_group": "C2/m", "property": "band gap", "method": {"name": "HSE06, without phonons or spin–orbit coupling, but for the values that name the coupling", "program": "dft", "known_error": "In our tests on crystals of molecules or rare-gas atoms, HSE06's gap was 2 to 4.6 eV narrower than our G₀W₀'s and 3.8 narrower than one measured band gap, though 0.3 above one edge of absorption."}, "notes": ["Coordinates of k are in the reciprocal axes of the conventional cell."], "structure": {"cell": {"a": 13.445, "b": 7.991, "c": 4.643, "beta": 95.78}, "sites": [["S", "2a", 0, 0, 0], ["S", "4i", 0.3319, 0, 0.42], ["F", "4i", 0.0705, 0, 0.2917], ["F", "4i", 0.2533, 0, 0.6493], ["F", "4i", 0.4104, 0, 0.1906], ["F", "8j", 0.0666, 0.1393, 0.876], ["F", "8j", 0.1063, 0.3607, 0.4019], ["F", "8j", 0.23, 0.3607, 0.7584]], "relaxed_in": "r²SCAN+rVV10", "starting_structure": "a measured one from the Crystallography Open Database"}, "values": {"band_gap_eV": 9.2, "gap_type": "indirect", "valence_top_at": "zone-boundary point k = (1, 0, 0)", "conduction_bottom_at": "Γ", "least_direct_gap_eV": 9.24, "least_direct_gap_at": "Γ", "band_gap_with_spin_orbit_eV": 9.2}, "ground_state": {"method": "r²SCAN+rVV10", "program": "dft", "energy_above_hull_meV_per_atom": 0, "band_gap_eV": 7.4, "magnetic_order": "none"}, "notes_on_the_results": {"notes": ["Spin–orbit coupling doesn't change the gap in r²SCAN on this structure, and so is taken not to change HSE06's.", "The remaining notes are on the crystal's structure and ground state.", "Its volume ends 7% smaller than in the measured structure from which it began. The calculation leaves out thermal and zero-point expansion."]}, "run_times": {"this_property": ["HSE06 single point with band energies (21 atoms, 36 k-points, bands at 1 k-point): 41 s on 16 vCPUs (AMD EPYC).", "r²SCAN single point (21 atoms, 36 k-points): 7 s on 4 vCPUs (Intel Xeon).", "r²SCAN single point (21 atoms, 144 k-points): 12 s on 16 vCPUs (Intel Xeon).", "r²SCAN single point with band energies (21 atoms, 36 k-points, bands at 92 k-points): 10 s on 16 vCPUs (Intel Xeon).", "r²SCAN single point with band energies (21 atoms, 36 k-points, bands at 30 k-points): 13 s on 4 vCPUs (Intel Xeon).", "r²SCAN+SOC single point with band energies (21 atoms, 36 k-points, with a search for the band edges): 6.0 min on 16 vCPUs (AMD EPYC).", "Together these used 1.9 vCPU-hours.", "Of these, the runs added for a study of the band edges with spin–orbit coupling used 1.7 vCPU-hours."]}}